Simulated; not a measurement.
{"formula": "SrV3O8", "space_group": "C2/m", "property": "phonon spectrum", "method": {"name": "harmonic phonons by finite displacements in r²SCAN+U", "program": "Our DFT code for the forces and phonopy 4.13 for the interpolation, with our own scripts for the force constants and sums", "known_error": "In our tests of r²SCAN, 11 of 136 crystals with a measured structure had an imaginary mode, and in 7 crystals whose lowest mode was at 20i to 73i cm⁻¹, VASP's lay within 9 cm⁻¹ of it."}, "notes": ["The force constants are from frozen waves at 6 distinct wavevectors, on a superlattice that is at least 10 Å across.", "The LO–TO splitting is from Born charges and ε∞ found by perturbation theory in our DFT code with PBEsol+U, on the crystal as relaxed in PBEsol+U, with a U of 2.4 eV on V, so the longitudinal modes and the highest frequency are less sure than the rest.", "The optical frequencies at Γ are without the shift of the longitudinal modes.", "The zone's boundary is listed only where a wave doubles the cell.", "The dispersion's lines are in the reciprocal axes of the conventional cell, and run from Γ up to the wave that doubles the primitive cell. A point with * is interpolated, which is least sure for the lowest branches, and can make a real mode imaginary. At ζ = 0 the longitudinal modes have their shift for that direction.", "A negative frequency is an imaginary one.", "Wavevectors q are in the reciprocal axes of the conventional cell.", "The remaining notes are on the crystal's structure and ground state.", "r²SCAN+U can choose the wrong magnetic order, or give one to a crystal that really has none.", "A U can give moments to a compound with one d electron that really has none, as it does the metal SrVO₃, and VO₂, whose ions really pair."], "caution": "Some of these results are doubtful; see the notes after them.", "values": {"has_imaginary_modes": true, "most_imaginary_frequency_cm-1": -58, "most_imaginary_at": "q = (1, 0, 1/2)", "highest_frequency_cm-1": 994, "optical_frequencies_at_gamma_cm-1": [25, 94, 122, 123, 138, 147, 170, 196, 205, 226, 231, 243, 282, 302, 328, 334, 346, 358, 379, 399, 417, 426, 427, 429, 446, 705, 705, 719, 735, 826, 925, 926, 964], "highest_longitudinal_frequency_at_gamma_cm-1": 985, "frequencies_at_zone_boundary_cm-1": {"q = (1, 0, 1/2)": [-58, 67, 82, 112, 119, 146, 149, 151, 158, 179, 189, 198, 204, 244, 266, 267, 280, 291, 314, 330, 344, 359, 393, 433, 434, 436, 478, 482, 720, 732, 756, 848, 864, 919, 931, 979], "q = (0, 0, 1/2)": [-57, 56, 77, 77, 92, 104, 114, 153, 176, 176, 187, 197, 210, 239, 241, 287, 311, 320, 340, 351, 353, 376, 397, 419, 423, 425, 431, 490, 702, 722, 723, 733, 897, 924, 966, 973], "q = (1/2, 1/2, 0)": [-23, 67, 74, 105, 113, 113, 141, 151, 183, 189, 210, 225, 241, 247, 258, 266, 281, 303, 306, 329, 341, 352, 372, 422, 423, 425, 478, 485, 695, 704, 763, 853, 859, 929, 936, 967], "q = (1, 0, 0)": [25, 33, 106, 107, 109, 118, 129, 155, 168, 179, 193, 196, 206, 256, 266, 276, 282, 288, 302, 332, 336, 375, 407, 408, 426, 440, 482, 495, 708, 729, 758, 852, 866, 908, 944, 983], "q = (1/2, 1/2, 1/2)": [57, 68, 77, 103, 114, 133, 140, 155, 174, 182, 203, 223, 245, 247, 256, 264, 281, 299, 305, 332, 346, 352, 377, 418, 420, 430, 474, 476, 693, 700, 771, 843, 855, 926, 949, 960]}, "dispersion_cm-1": {"(ζ, 0, 0)": {"ζ = 0": [0, 0, 0, 25, 95, 122, 123, 139, 147, 170, 196, 208, 226, 243, 281, 282, 302, 328, 337, 358, 364, 379, 399, 426, 427, 429, 445, 531, 705, 719, 735, 824, 868, 925, 964, 975], "ζ = 1/4*": [-13, 16, 36, 43, 94, 123, 124, 140, 152, 167, 192, 212, 226, 242, 273, 282, 301, 320, 334, 348, 373, 373, 401, 423, 427, 430, 448, 527, 705, 721, 739, 830, 868, 920, 958, 983], "ζ = 1/2*": [23, 33, 67, 73, 94, 119, 123, 148, 156, 171, 185, 217, 219, 250, 259, 280, 298, 304, 320, 339, 359, 377, 399, 417, 426, 436, 462, 517, 706, 723, 749, 841, 867, 912, 951, 987], "ζ = 1": [25, 33, 106, 107, 109, 118, 129, 155, 168, 179, 193, 196, 206, 256, 266, 276, 282, 288, 302, 332, 336, 375, 407, 408, 426, 440, 482, 495, 708, 729, 758, 852, 866, 908, 944, 983]}, "(0, ζ, 0)": {"ζ = 0": [0, 0, 0, 47, 94, 122, 123, 138, 153, 170, 196, 205, 231, 231, 243, 302, 328, 334, 346, 358, 373, 379, 399, 417, 426, 429, 446, 457, 705, 705, 735, 826, 901, 925, 926, 964], "ζ = 1/2*": [-12, 69, 88, 108, 117, 124, 134, 156, 169, 190, 220, 224, 246, 247, 256, 269, 292, 297, 312, 324, 346, 351, 389, 419, 424, 426, 453, 484, 696, 701, 766, 841, 872, 925, 937, 960], "ζ = 2/3*": [-43, 60, 91, 114, 119, 136, 142, 155, 180, 190, 206, 217, 225, 237, 265, 269, 292, 300, 307, 328, 332, 352, 395, 415, 428, 433, 461, 491, 699, 713, 765, 850, 863, 923, 933, 971], "ζ = 1": [25, 33, 106, 107, 109, 118, 129, 155, 168, 179, 193, 196, 206, 256, 266, 276, 282, 288, 302, 332, 336, 375, 407, 408, 426, 440, 482, 495, 708, 729, 758, 852, 866, 908, 944, 983]}, "(0, 0, ζ)": {"ζ = 0": [0, 0, 0, 25, 95, 122, 123, 147, 156, 170, 196, 223, 226, 231, 243, 282, 302, 328, 335, 346, 358, 379, 399, 418, 426, 427, 429, 485, 705, 719, 720, 735, 893, 925, 964, 967], "ζ = 1/4*": [-38, 34, 47, 60, 89, 119, 120, 147, 164, 174, 191, 213, 218, 236, 242, 285, 306, 324, 337, 348, 356, 378, 398, 419, 424, 426, 430, 487, 703, 721, 721, 734, 895, 924, 965, 971], "ζ = 1/2": [-57, 56, 77, 77, 92, 104, 114, 153, 176, 176, 187, 197, 210, 239, 241, 287, 311, 320, 340, 351, 353, 376, 397, 419, 423, 425, 431, 490, 702, 722, 723, 733, 897, 924, 966, 973]}}, "density_of_states": {"bin_width_cm-1": 50, "percent_of_modes": [3, 6, 10, 10, 9, 8, 10, 6, 9, 5, 1, 0, 0, 1, 5, 3, 2, 3, 5, 3], "percent_imaginary": 1.1}, "mean_frequency_cm-1": null, "zero_point_energy_meV_per_atom": null, "vibrational_entropy_J_per_K_mol_atoms": null, "isochoric_heat_capacity_J_per_K_mol_atoms": null}, "structure": {"cell": {"a": 8.429, "b": 5.587, "c": 7.197, "beta": 93.03}, "sites": [["Sr", "2a", 0, 0, 0], ["V", "2c", 0, 0, 0.5], ["V", "4i", 0.3689, 0, 0.7169], ["O", "4i", 0.2158, 0, 0.5473], ["O", "4i", 0.3, 0, 0.927], ["O", "8j", -0.0198, 0.2412, 0.697]], "relaxed_in": "r²SCAN+U (U = 1 eV on V)", "starting_structure": "a calculated one from the Open Quantum Materials Database"}, "ground_state": {"method": "r²SCAN+U", "program": "our DFT code", "energy_above_hull_meV_per_atom": 10, "magnetic_order": "ferromagnetic", "kind_of_order_is_decided_in_this_method": false}, "notes_on_the_results": {"notes": ["There are imaginary modes at 3 of the 6 wavevectors that were calculated. The lowest calculated mode is 58i cm⁻¹ at q = (1, 0, 1/2). It has 64% of its kinetic energy on Sr and 32% on O, and moves the atoms mostly along b. Sr moves furthest. So the crystal would distort at 0 K, unless zero-point motion prevents it. Heat can make such a structure stable, which harmonic phonons can't show.", "The sums over the modes don't count as values, since they need every mode to be real. With every imaginary mode, which is 1.1% of all, taken as a real one of the same size, the sums over the zone give a mean frequency of 384 cm⁻¹, a zero-point energy of 71.4 meV per atom, and at 298 K an entropy of 21.0 and a heat capacity of 18.5 J/(K·mol of atoms). The lowest gap in the spectrum runs from 531 to 693 cm⁻¹.", "The forces are those of its calculated ferromagnetic order at 0 K.", "The remaining notes are on the crystal's structure and ground state.", "The magnetic order is undecided, since the lowest states are too close to rank with confidence.", "The gap depends on the order: in r²SCAN+U and on the same k-points, another state, with opposed spins and no net moment, has a gap that is 0.17 eV wider."]}, "run_times": {"this_property": ["Our DFT code, r²SCAN+U single point, 101 runs (spin-polarised): from 23 s (12 atoms, 384 k-points) to 2.7 min (24 atoms, 192 k-points) on 16 vCPUs (AMD EPYC), summing to 2.6 h.", "Our DFT code, PBEsol+U single point, 6 runs (12 atoms, spin-polarised): from 5 s (36 k-points, light settings) to 26 s (256 k-points) on 4 vCPUs, summing to 91 s.", "Our DFT code, PBEsol+U search for the lowest filling of the orbitals, 2 runs (12 atoms, 18 k-points, spin-polarised, light settings): 3 to 66 s each on 4 vCPUs (Intel Xeon).", "Our DFT code, PBEsol+U relaxation (12 atoms, 120 k-points, spin-polarised, 7 steps): 13 s on 16 vCPUs (AMD EPYC).", "Our DFT code, PBEsol+U single point with band energies (12 atoms, 240 k-points, bands at 233 k-points, spin-polarised): 14 s on 16 vCPUs (AMD EPYC).", "Our DFT code, PBEsol+U single point with band energies (12 atoms, 240 k-points, bands at 18 k-points, spin-polarised): 22 s on 4 vCPUs (Intel Xeon 6975P-C).", "Our DFT code, PBEsol+U DFPT permittivity and Born charges with their ground state (12 atoms, 144 k-points, 576-point k-mesh for the field's response in a reduced basis, 1,152-point k-mesh for the sum of the electric susceptibility, spin-polarised): 5.9 min on 16 vCPUs (Intel Xeon).", "phonopy, phonon spectrum and thermal properties from given force constants (12 atoms): 6 s on 4 vCPUs (Intel Xeon).", "phonopy, phonon density of states from given force constants (12 atoms): 3 s on 4 vCPUs (Intel Xeon).", "phonopy, phonon dispersion from given force constants (12 atoms): 2 s on 4 vCPUs (Intel Xeon).", "Together these used 43 vCPU-hours."]}}